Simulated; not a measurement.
{"conductor": "Al3Sc (L12)", "space_group": "Pm-3m (221)", "shape": "a free-standing (111) film", "atoms_in_the_bare_cut's_repeat": "Al24Sc8", "nominal_thickness_nm_at_r²SCAN's_lattice": 1.89, "series": ["The (111) films of Al3Sc (L12)", "Conductors' bare films of about 1.8 nm in thickness"], "about": "The ballistic conductance counts the channels that are open along the current, with the atoms at rest. It's the most that this perfect periodic structure could pass, with ideal contacts, and isn't a resistivity: a real line conducts far less once it's longer than a mean free path, and roughness can scatter its surface's states most.", "method": "Plane-wave PAW DFT in VASP, in r²SCAN, PBEsol and RPBE, at 450 eV, with the datasets Al and Sc_sv, about 15 Å of vacuum and no dipole correction. The structure is r²SCAN's, and in PBEsol and RPBE it's scaled evenly to that method's own bulk volume, without being relaxed again. The self-consistent run, which gives the work function, has a Gaussian smearing of 0.06 eV, and k-points that span 60 Å or more. In its fixed potential we took the bands and their slopes at 30 k-points in r²SCAN. Our own script then continued each level linearly across its cell of that mesh, found the chemical potential at 300 K, and averaged the number of open channels over the electrons' energies. The bulk's values are calculated likewise, along the same direction. The nominal thickness is that of a layer that holds the conductor's atoms at the bulk's mean volume for an atom. The excess energy is at 0 K, over as much of the bulk crystal as its atoms make. 1 fΩ m² is 10⁻¹⁵ Ω m², and one quantum is 77.5 µS.", "structure_found_by": "It's a flat cut through the crystal. It keeps r²SCAN's bulk lattice along its plane, in the shortest repeat. PBEsol relaxed all its atoms, both as cut and from a shaken start with no symmetry. The shaken one ended no lower, to within 9 meV, so r²SCAN then relaxed the other. Longer repeats and other packings weren't searched, so it needn't be the lowest form, and a real film might reconstruct or break up. r²SCAN's relaxation has 0.1 eV of smearing, and k-points that span 40 Å or more. With those it also tried a start with parallel moments and one with mixed signs. No moment of 0.1 μB stayed that lowers the cell by 3 meV, so the final runs start with no spin.", "tests": "Our sums gave free electrons' exact conductance within 1% in one, two and three dimensions, but they can miscount at a node or a small gap, usually upwards, unless the mesh there is very fine. Several metals' bulk conductances are within about 1% of those that a second code, our DFT code, gave by another method, and CoSi's and CuAl2's within 3%. A finer mesh moved most tested bulks' by at most about 1%. In seven films, of Cu, Ru, Mo, NiAl, MoP, CoSi and NbAs, a cutoff of 600 eV, 5 Å more vacuum, denser k-points or a finer mesh for the bands moved r²SCAN's conductance by at most 1.1%, its excess energy by 0.4% and its work function by 0.03 eV (0.7%). ", "lab_check": "The conductance hasn't been checked against measurements. The work functions missed our check, on 24 clean faces of ten elements, in films of 1.5 nm or more, against Derry, Kern and Worth's recommended values (as arXiv:1902.07811 quotes them). On average r²SCAN's were 0.28 eV (5.9%) off, PBEsol's 0.20 eV (4.2%) and RPBE's 0.41 eV (8.7%), mostly too low, where our mark was 5%. Their changes between faces were 38 to 43% off, against a mark of 35%, though about 89% had the right sign.", "results": {"r²SCAN": {"ballistic_conductance_along": {"[10-1]": {"in_quanta_of_2e2_over_h_per_nm_of_width": 9.38, "per_area_of_the_cross_section_per_fOhm_m2": 0.385, "the_bulk's_per_fOhm_m2": 0.571, "over_the_bulk's": 0.674, "quanta_with_the_chemical_potential_shifted_by_eV": {"-0.2": 10.9, "-0.1": 11.0, "+0.1": 8.59, "+0.2": 9.12}}, "[1-21]": {"in_quanta_of_2e2_over_h_per_nm_of_width": 9.22, "per_area_of_the_cross_section_per_fOhm_m2": 0.378, "the_bulk's_per_fOhm_m2": 0.562, "over_the_bulk's": 0.673, "quanta_with_the_chemical_potential_shifted_by_eV": {"-0.2": 10.8, "-0.1": 10.8, "+0.1": 8.41, "+0.2": 8.92}}}, "density_of_states_at_the_chemical_potential_per_eV_and_atom_of_the_conductor": 0.365, "the_bulk's_density_of_states": 0.291, "work_function_eV": 4.38, "excess_energy_eV_per_atom": 0.153, "excess_energy_per_nominal_surface_J_m2": 1.35}, "PBEsol": {"lengths_scaled_by": 0.9967, "ballistic_conductance_along": {"[10-1]": {"in_quanta_of_2e2_over_h_per_nm_of_width": 9.17, "per_area_of_the_cross_section_per_fOhm_m2": 0.378, "the_bulk's_per_fOhm_m2": 0.576, "over_the_bulk's": 0.656, "quanta_with_the_chemical_potential_shifted_by_eV": {"-0.2": 11.0, "-0.1": 11.0, "+0.1": 8.64, "+0.2": 9.45}}, "[1-21]": {"in_quanta_of_2e2_over_h_per_nm_of_width": 9.01, "per_area_of_the_cross_section_per_fOhm_m2": 0.371, "the_bulk's_per_fOhm_m2": 0.567, "over_the_bulk's": 0.655, "quanta_with_the_chemical_potential_shifted_by_eV": {"-0.2": 10.8, "-0.1": 10.8, "+0.1": 8.49, "+0.2": 9.22}}}, "density_of_states_at_the_chemical_potential_per_eV_and_atom_of_the_conductor": 0.394, "the_bulk's_density_of_states": 0.31, "work_function_eV": 4.37, "excess_energy_eV_per_atom": 0.157, "excess_energy_per_nominal_surface_J_m2": 1.4}, "RPBE": {"lengths_scaled_by": 1.0122, "ballistic_conductance_along": {"[10-1]": {"in_quanta_of_2e2_over_h_per_nm_of_width": 9.34, "per_area_of_the_cross_section_per_fOhm_m2": 0.379, "the_bulk's_per_fOhm_m2": 0.562, "over_the_bulk's": 0.675, "quanta_with_the_chemical_potential_shifted_by_eV": {"-0.2": 11.3, "-0.1": 10.9, "+0.1": 8.57, "+0.2": 9.03}}, "[1-21]": {"in_quanta_of_2e2_over_h_per_nm_of_width": 9.18, "per_area_of_the_cross_section_per_fOhm_m2": 0.372, "the_bulk's_per_fOhm_m2": 0.556, "over_the_bulk's": 0.669, "quanta_with_the_chemical_potential_shifted_by_eV": {"-0.2": 11.3, "-0.1": 10.8, "+0.1": 8.4, "+0.2": 8.83}}}, "density_of_states_at_the_chemical_potential_per_eV_and_atom_of_the_conductor": 0.396, "the_bulk's_density_of_states": 0.328, "work_function_eV": 4.2, "excess_energy_eV_per_atom": 0.127, "excess_energy_per_nominal_surface_J_m2": 1.1}}, "agreement_on_the_conductance_per_area": {"[10-1]": {"range_across_methods_as_percent_of_their_mean": 2, "it_is": "below the bulk's in every method"}, "[1-21]": {"range_across_methods_as_percent_of_their_mean": 2, "it_is": "below the bulk's in every method"}}, "inside_the_film": {"about": "In r²SCAN. The shares of the conductance along [10-1] weigh each state by its projections on the atoms' spheres, which favour d orbitals.", "layers": 8, "spacings_of_the_top_layers_in_the_bulk_and_here_A": [[2.359, 2.419], [2.359, 2.384], [2.359, 2.362]], "percent_of_the_conductance_by_layer_from_the_top": [["Al3Sc", 15.4], ["Al3Sc", 13.5], ["Al3Sc", 10.2], ["Al3Sc", 10.9], ["Al3Sc", 10.9], ["Al3Sc", 10.2], ["Al3Sc", 13.5], ["Al3Sc", 15.4]]}, "structure_in_r²SCAN": {"repeat_A": [[5.7793, 0.0, 0.0], [2.8897, 5.0051, 0.0]], "currents'_directions": {"[10-1]": [1.0, 0.0, 0.0], "[1-21]": [0.0, -1.0, 0.0]}, "atoms_A": [["Al", 7.198, 4.156, 7.368], ["Al", 5.779, 1.699, 7.368], ["Al", 4.361, 4.156, 7.368], ["Sc", 2.89, 1.668, 7.52], ["Al", 4.361, 2.518, 9.807], ["Al", 2.89, -0.03, 9.807], ["Al", 1.419, 2.518, 9.807], ["Sc", 0.0, 0.0, 9.875], ["Al", 1.447, 0.835, 12.207], ["Al", 2.89, 3.334, 12.207], ["Al", 4.332, 0.835, 12.207], ["Sc", 5.779, 3.337, 12.211], ["Al", 7.227, 4.172, 14.568], ["Al", 5.779, 1.666, 14.568], ["Al", 4.332, 4.172, 14.568], ["Sc", 2.89, 1.668, 14.575], ["Al", 4.332, 2.501, 16.932], ["Al", 2.89, 0.003, 16.932], ["Al", 1.447, 2.501, 16.932], ["Sc", 0.0, 0.0, 16.925], ["Al", 1.443, 0.833, 19.293], ["Al", 2.89, 3.339, 19.293], ["Al", 4.337, 0.833, 19.293], ["Sc", 5.779, 3.337, 19.289], ["Al", 7.198, 4.156, 21.693], ["Al", 5.779, 1.699, 21.693], ["Al", 4.361, 4.156, 21.693], ["Sc", 2.89, 1.668, 21.625], ["Al", 4.361, 2.518, 24.132], ["Al", 2.89, -0.03, 24.132], ["Al", 1.419, 2.518, 24.132], ["Sc", 0.0, 0.0, 23.98]]}, "run_times": ["r²SCAN relaxation of a bulk crystal, in VASP (4 atoms): 21 s on 16 vCPUs (AMD EPYC).", "r²SCAN bands of a bulk crystal, in VASP (4 atoms): 249 s on 32 vCPUs (Intel Xeon).", "PBEsol relaxation of a bulk crystal, in VASP, 2 runs (4 atoms): 11 to 19 s each on 16 vCPUs (AMD EPYC).", "PBEsol bands of a bulk crystal, in VASP (4 atoms): 132 s on 32 vCPUs (AMD EPYC).", "RPBE relaxation of a bulk crystal, in VASP, 2 runs (4 atoms): 11 to 17 s each on 16 vCPUs (AMD EPYC).", "RPBE bands of a bulk crystal, in VASP (4 atoms): 50 s on 32 vCPUs (AMD EPYC).", "PBEsol relaxation of a film, in VASP, 2 runs (32 atoms): 484 to 817 s each on 32 vCPUs (AMD EPYC).", "r²SCAN relaxation of a film, in VASP (32 atoms): 807 s on 32 vCPUs (Intel Xeon).", "r²SCAN single point of a film, in VASP, 2 runs (32 atoms): 837 to 952 s each on 32 vCPUs (AMD EPYC, Intel Xeon).", "r²SCAN bands of a film, in VASP (32 atoms): 2,376 s on 32 vCPUs (AMD EPYC).", "r²SCAN single point of a bulk crystal, in VASP (4 atoms): 198 s on 16 vCPUs (AMD EPYC).", "PBEsol bands of a film, in VASP (32 atoms): 1,031 s on 32 vCPUs (AMD EPYC).", "PBEsol single point of a bulk crystal, in VASP (4 atoms): 56 s on 16 vCPUs (AMD EPYC).", "RPBE bands of a film, in VASP (32 atoms): 1,107 s on 32 vCPUs (AMD EPYC).", "RPBE single point of a bulk crystal, in VASP (4 atoms): 57 s on 16 vCPUs (Intel Xeon)."]}